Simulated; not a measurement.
{"formula": "PdTi2S6", "space_group": "P-1", "property": "spin–orbit splittings at the band edges", "method": {"name": "r²SCAN with spin–orbit coupling", "program": "dft", "known_error": "In our tests on 11 semiconductors with no atom heavier than tellurium, r²SCAN's split-off energies were typically 5% under the measured ones (in Carrier and Wei, arXiv:cond-mat/0403409), while its gaps are usually too narrow, and its spin splittings have had only one test against measurement (Sakano et al., arXiv:1205.3005)."}, "notes": ["The bands, and so the gap, were made self-consistent with spin–orbit coupling, with no atom moved.", "The crystal has an inversion, which with time reversal keeps every level twofold, so no band's spins are split.", "Coordinates of k are in the reciprocal axes of the conventional cell."], "caution": "The crystal's structure or ground state is in some doubt; see the notes after the results.", "values": {"r²SCAN_gap_without_the_coupling_eV": 0.53, "r²SCAN_gap_with_the_coupling_eV": 0.52, "valence_top_at": "Γ", "conduction_bottom_at": "zone-boundary point k = (0.5, 0, 0)", "valence_spin_splitting_meV": 0, "valence_spin_splitting_coefficient_α_eV_Å": 0, "conduction_spin_splitting_meV": 0, "conduction_spin_splitting_coefficient_α_eV_Å": 0}, "structure": {"cell": {"a": 3.252, "b": 5.92, "c": 9.701, "alpha": 101.96, "beta": 97.04, "gamma": 104.46}, "sites": [["Pd", "1a", 0, 0, 0], ["Ti", "2i", 0.434, 0.0582, 0.7274], ["S", "2i", 0.0368, 0.8335, 0.4494], ["S", "2i", 0.1082, 0.3062, 0.8809], ["S", "2i", 0.1766, 0.2362, 0.2373]], "relaxed_in": "r²SCAN+rVV10", "starting_structure": "a calculated one from the Alexandria database"}, "ground_state": {"method": "r²SCAN+rVV10", "program": "dft", "energy_above_hull_meV_per_atom": 121, "magnetic_order": "none"}, "notes_on_the_results": {"notes": ["Without the coupling, neither edge is a threefold level that lies clear of the other bands, so no split-off energy is given.", "The remaining notes are on the crystal's structure and ground state.", "At its size, the gap in r²SCAN+rVV10 is typically 20 to 40% too narrow, by our tests, and can be under half the real one."]}, "run_times": {"this_property": ["r²SCAN single point (9 atoms, 64 k-points): 10 s on 4 vCPUs (AMD EPYC).", "r²SCAN single point (9 atoms, 240 k-points): 8 s on 16 vCPUs (AMD EPYC).", "r²SCAN single point with band energies, 2 runs (9 atoms, 150 k-points): 8 s (bands at 66 k-points) and 10 s (bands at 410 k-points) on 16 vCPUs (AMD EPYC).", "r²SCAN single point with band energies, 2 runs (9 atoms, 150 k-points, bands at 30 k-points): 16 to 17 s each on 4 vCPUs (AMD EPYC).", "r²SCAN+SOC single point with band energies (9 atoms, 112 k-points, with a search for the band edges over many further k-points): 13 s on 16 vCPUs (AMD EPYC).", "Together these used 13 vCPU-minutes."]}}